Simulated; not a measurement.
{"formula": "Sr2AuGa4Al3", "space_group": "P-4m2", "property": "relaxed structure and formation energy", "method": {"name": "r²SCAN", "program": "dft", "known_error": "On alloys and other crystals with few anions or none in our tests, it missed measured formation enthalpies by 0.05 eV per atom and volumes by 1.5% on average. Its competing phases and elements may have used any of our builds. Put on one zero, their energies agreed within 0.13 meV per atom in nine of ten, but about one magnetic run in fifty ended in another state."}, "notes": ["A learned potential took the relaxation's first steps, and DFT finished it. No distortion of lower symmetry was looked for, except any that an order of spins or orbitals brings, so the crystal may be unstable against one.", "The values with spin–orbit coupling rest on a further run, with no atom moved. All the others leave it out.", "The hull is built from a list of measured and predicted phases of these elements, in the same method. Most of those were relaxed by a learned potential and then loosely by DFT, which in a few left the potential's cell as it was.", "In our tests the cohesive energies of 22 transition metals missed by 0.4 eV per atom on average, and a compound carries its elements' errors in proportion.", "The states at the Fermi level are averaged over about 0.1 eV.", "A label such as Ga1 counts that element's sites, in the structure's order.", "The formation energy is relative to fcc Sr (ferromagnetic in r²SCAN, unlike the real metal; the moments lower that metal by about 8 meV per Sr atom), fcc Au, α-Ga and fcc Al.", "Our list of phases has no other structure of this formula, so none was compared."], "values": {"formation_energy_eV_per_atom": -0.457, "energy_above_hull_meV_per_atom": 67, "cohesive_energy_eV_per_atom": 3.37, "band_gap_eV": 0.0, "states_at_fermi_level_per_eV_per_atom": 0.27, "unenhanced_sommerfeld_coefficient_mJ_per_K2_per_mol_of_atoms": 0.62, "density_g_per_cm3": 5.75, "volume_Å3_per_atom": 21.15, "magnetic_order": "none", "formation_energy_with_spin_orbit_eV_per_atom": -0.462, "band_gap_with_spin_orbit_eV": 0.0, "states_at_fermi_level_with_spin_orbit_per_eV_per_atom": 0.26, "dimensions_of_bonding": 3, "is_polar": false, "nearest_neighbours_Å": {"Ga–Al": 2.57, "Au–Ga": 2.65, "Sr–Ga": 3.35}, "neighbours": {"Sr": "8 Ga (4 at 3.35 and 4 at 3.51 Å), 6 Al (4 at 3.37 and 2 at 3.51 Å) and 2 Au at 3.51 Å", "Au": "4 Ga at 2.65 Å, 4 Al at 3.10 Å and 4 Sr at 3.51 Å [distorted cuboctahedron]", "Ga1 and Ga2": "4 Al at 2.63 Å, 4 Ga at 3.10 Å and 4 Sr at 3.51 Å [distorted cuboctahedron]", "Ga3": "3 Al (1 at 2.57 and 2 at 2.65 Å), 2 Au at 2.65 Å and 4 Sr at 3.35 Å", "Al1": "4 Ga at 2.65 Å, 4 Au at 3.10 Å and 4 Sr at 3.51 Å [distorted cuboctahedron]", "Al2": "5 Ga (1 at 2.57 and 4 at 2.63 Å) and 4 Sr at 3.37 Å"}, "lowest_mixture_of_other_formulas": [{"formula": "SrGa2", "space_group": "P6/mmm", "share_of_atoms": 0.45, "formation_energy_eV_per_atom": -0.602, "structure_is_from": "the Materials Project"}, {"formula": "AuAl2", "space_group": "Fm-3m", "share_of_atoms": 0.3, "formation_energy_eV_per_atom": -0.483, "structure_is_from": "the Materials Project"}, {"formula": "SrGa2Al2", "space_group": "I4/mmm", "share_of_atoms": 0.25, "formation_energy_eV_per_atom": -0.433, "structure_is_from": "the Materials Project"}], "energy_above_that_mixture_meV_per_atom": 67}, "structure": {"cell": {"a": 4.391, "c": 10.971}, "sites": [["Sr", "2g", 0, 0.5, 0.25], ["Au", "1a", 0, 0, 0], ["Ga", "1c", 0.5, 0.5, 0.5], ["Ga", "1d", 0, 0, 0.5], ["Ga", "2g", 0, 0.5, 0.8653], ["Al", "1b", 0.5, 0.5, 0], ["Al", "2g", 0, 0.5, 0.6314]], "relaxed_in": "r²SCAN", "before_relaxation": {"source": "a calculated one from the Alexandria database", "space_group": "P-4m2", "cell": {"a": 4.418, "c": 11.083}, "sites": [["Sr", "2g", 0, 0.5, 0.2501], ["Au", "1a", 0, 0, 0], ["Ga", "1c", 0.5, 0.5, 0.5], ["Ga", "1d", 0, 0, 0.5], ["Ga", "2g", 0, 0.5, 0.8645], ["Al", "1b", 0.5, 0.5, 0], ["Al", "2g", 0, 0.5, 0.6326]]}}, "notes_on_the_results": {"notes": ["No moments survive from a start with parallel spins."]}, "run_times": {"relaxation_and_ground_state": ["The learned potential PET-MAD, first guess at the structure, which DFT may not use (10 atoms): 11 s on 4 vCPUs (AMD EPYC).", "r²SCAN single point, 4 runs (10 atoms): from 9 s (144 k-points, light settings) to 20 s (384 k-points) on 4 vCPUs (AMD EPYC), summing to 64 s.", "r²SCAN relaxation (10 atoms, 196 k-points, 4 steps): 10 s on 16 vCPUs (AMD EPYC).", "r²SCAN single point with band energies (10 atoms, 200 k-points, bands at 121 k-points): 12 s on 16 vCPUs (AMD EPYC).", "r²SCAN single point with density of states (10 atoms, 147 k-points, 1,176-point k-mesh for the density of states): 14 s on 16 vCPUs (AMD EPYC).", "r²SCAN+SOC single point with density of states (10 atoms, 147 k-points, 1,176-point k-mesh for the density of states): 42 s on 16 vCPUs (AMD EPYC).", "Together these used 26 vCPU-minutes."]}}